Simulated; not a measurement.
{"formula": "HoBr3", "space_group": "C2/m", "property": "relaxed structure and formation energy", "method": {"name": "r²SCAN+rVV10", "program": "our DFT code", "known_error": "On layered crystals in our tests, it missed measured formation enthalpies by 0.08 eV per atom and volumes by 1.9% on average. Its competing phases and elements may have used any of our builds. Put on one zero, their energies agreed within 0.13 meV per atom in nine of ten, but about one magnetic run in fifty ended in another state."}, "notes": ["The hull is built from a list of measured and predicted phases of these elements, in the same method. Most of those were relaxed by a learned potential and then loosely by DFT, which in a few left the potential's cell as it was.", "A label such as Br1 counts that element's sites, in the structure's order.", "Ho is calculated as trivalent, with its 4f electrons held in the core, so their moment and levels are left out. Its PAW file is pslibrary's, regenerated with an added f projector that was set by agreement with VASP.", "Holding 4f in the core leaves false steps in formation energy from one lanthanide to the next. The energy above the hull mostly cancels these steps. A frozen 4f shell overstates the lanthanides' contraction. In our r²SCAN tests against measured cells, insulators' volumes were typically 2% too large with Pr or Nd and 1 to 2% too small with Dy to Tm, against 0.5% too large with Y, La or Lu.", "The gap in r²SCAN+rVV10 is usually too narrow, but the 4f levels that are left out, above all Pr's and Tb's, can really lie inside a wide gap, and make the real one narrower still."], "caution": "Some of these results are doubtful; see the notes after them.", "structure": {"cell": {"a": 7.021, "b": 12.133, "c": 6.768, "beta": 110.14}, "sites": [["Ho", "4g", 0, 0.1664, 0], ["Br", "4i", 0.2305, 0, 0.2526], ["Br", "8j", 0.244, 0.1741, 0.7531]], "relaxed_in": "r²SCAN+rVV10", "before_relaxation": {"source": "a calculated one from the Alexandria database", "space_group": "C2/m", "cell": {"a": 7.211, "b": 12.491, "c": 7.435, "beta": 108.88}, "sites": [["Ho", "4g", 0, 0.1664, 0], ["Br", "4i", 0.2101, 0, 0.2297], ["Br", "8j", 0.2417, 0.1826, 0.7719]]}}, "values": {"formation_energy_eV_per_atom": -2.129, "energy_above_hull_meV_per_atom": 0, "band_gap_eV": 4.18, "gap_is_direct": false, "least_direct_gap_eV": 4.21, "density_g_per_cm3": 4.97, "volume_Å3_per_atom": 33.83, "magnetic_order_without_4f_moments": "none", "dimensions_of_bonding": 2, "is_polar": false, "nearest_neighbours_Å": {"Ho–Br": 2.77}, "neighbours": {"Ho": "6 Br (2 at 2.77 and 4 at 2.78 Å) [HoBr₆ octahedron, angles 86 to 93°]", "Br1": "2 Ho at 2.78 Å (93° apart)", "Br2": "2 Ho at 2.77 and 2.78 Å (94° apart)"}, "lowest_mixture_of_other_formulas": [{"formula": "Ho2Br5", "space_group": "P2_1/m", "share_of_atoms": 0.583, "formation_energy_eV_per_atom": -2.036, "structure_is_by_analogy": true}, {"formula": "HoBr4", "space_group": "C2/m", "share_of_atoms": 0.417, "formation_energy_eV_per_atom": -1.65, "structure_is_from": "OQMD"}], "energy_above_that_mixture_meV_per_atom": -254}, "measured": ["Measured on HoBr3 (FeCl3 type, R-3): density 4.86 g/cm³.", "Measured on HoBr3 (R-3): formation enthalpy -840.9 kJ/mol, or -2.179 eV/atom (298 K).", "Measured on HoBr3 (R-3): formation enthalpy -840.9 kJ/mol (298 K).", "Measured on HoBr3 (R-3): formation enthalpy -2.179 eV/atom (298 K)."], "notes_on_the_results": {"notes": ["DFT reaches this structure both by itself and after a learned potential has taken the relaxation's first steps. No distortion of lower symmetry was looked for, except any that an order of spins or orbitals brings, so the crystal may be unstable against one.", "Through its 6 Br, Ho shares edges with 3 Ho.", "The strongest bonds, judged by their lengths, form layers, and the shortest contact between those is Br–Br at 3.92 Å.", "The formation energy is relative to hcp Ho (taken without spin, though weak 5d moments would lower that metal by about 20 meV per atom in r²SCAN with 4f frozen) and solid Br₂.", "Learned potentials relaxed some other structures of this formula and put them higher, and DFT didn't calculate them, so one may still be lower.", "No moments survive from a start with parallel spins.", "The band gap is indirect, from Γ to the zone-boundary point k = (0, 1, 0). The least direct gap lies at the zone-boundary point k = (0, 1, 0). Here k is in the reciprocal axes of the conventional cell."]}, "run_times": {"relaxation_and_ground_state": ["The learned potential PET-OMat, first guess at the structure, which DFT may not use (8 atoms): 9 s on 4 vCPUs (Intel Xeon).", "Our DFT code, r²SCAN+rVV10 single point, 2 runs (8 atoms, spin-polarised): 15 s (40 k-points) and 18 s (30 k-points) on 4 vCPUs (Intel Xeon).", "Our DFT code, r²SCAN+rVV10 relaxation, 2 runs (8 atoms): 7 s (135 k-points, 2 steps) and 10 s (30 k-points, 9 steps) on 16 vCPUs (Intel Xeon).", "Our DFT code, r²SCAN+rVV10 relaxation, 3 runs (8 atoms): from 11 s (3×3×3 k-mesh, 4 steps) to 14 s (36 k-points, 2 steps) on 4 vCPUs (Intel Xeon), summing to 37 s.", "Our DFT code, r²SCAN+rVV10 single point with band energies (8 atoms, 36 k-points, bands at 69 k-points): 10 s on 16 vCPUs (Intel Xeon).", "Our DFT code, r²SCAN+rVV10 single point with band energies (8 atoms, 36 k-points, bands at 11 k-points): 11 s on 4 vCPUs (Intel Xeon).", "Together these used 13 vCPU-minutes."]}}